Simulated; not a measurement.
{"formula": "Sb2AsTe", "space_group": "R-3m", "property": "orbital make-up of the electronic states", "method": {"name": "r²SCAN+rVV10, with Löwdin's projections of the states", "program": "our DFT code", "known_error": "In our tests on 61 crystals, our DFT code and VASP agreed within 0.05 eV on a centre and 1 point on a share nine times in ten, but another choice of orbitals often changes a share by 10 to 60% of itself, and typically moves a centre by 0.1 eV, or by 0.3 for an early metal's d and 0.7 for a metal's p."}, "notes": ["Our DFT code projects the states on free atoms' orbitals, made orthogonal by Löwdin's method, and our own script averages over energy, so counts and shares are approximate.", "A shell's centre is the mean energy of the middle 80% of its filled states, over all its element's atoms, and its marks are the means around their 10% and 90% points. Its count includes its share of the bonds, so a formally empty shell has one too.", "Energies are from the Fermi level, and states are counted down to −17 eV. A shell may have gaps between its marks, so its centre is a mean and needn't be a level. Weight in a distant band can pull a mark far out, and the centre too.", "Densities of states are of both spins, and are converged to about 5%, except beside narrow peaks and in dips. Those at the Fermi level are averaged over about 0.1 eV, so beside a steep edge they take in its tail.", "The rest of the states lies in shells that aren't named, such as most elements' outer s, or in no orbital, as between the atoms.", "These states are calculated without spin–orbit coupling, which would split Sb 5p and Te 5p."], "values": {"filled_shells": {"Sb 5s": {"electrons_per_atom": 1.8, "centre_eV": -9.17, "lower_mark_eV": -12.6, "upper_mark_eV": -3.2}, "Sb 5p": {"electrons_per_atom": 2.9, "centre_eV": -3.6, "lower_mark_eV": -9.3, "upper_mark_eV": -0.5}, "As 4s": {"electrons_per_atom": 1.8, "centre_eV": -11.06, "lower_mark_eV": -13.2, "upper_mark_eV": -5.1}, "As 4p": {"electrons_per_atom": 3.5, "centre_eV": -3.69, "lower_mark_eV": -8.5, "upper_mark_eV": -1.3}, "Te 5s": {"electrons_per_atom": 1.9, "centre_eV": -11.84, "lower_mark_eV": -13.3, "upper_mark_eV": -6.7}, "Te 5p": {"electrons_per_atom": 4.1, "centre_eV": -3.57, "lower_mark_eV": -7.3, "upper_mark_eV": -1.4}}, "states_at_the_fermi_level_per_eV_per_atom": 0.63, "mean_states_per_eV_per_atom_in_ranges_from_the_fermi_level": {"−1.5 to 0 eV": 0.42, "−0.3 to 0 eV": 0.64, "0 to 0.3 eV": 0.59, "0 to 1.5 eV": 0.51}, "shares_at_the_fermi_level_percent": {"Sb 5p": 71, "Te 5p": 9, "As 4p": 7, "As 4s": 5, "Te 5s": 3, "Sb 5s": 2, "the rest": 3}, "states_at_the_fermi_level_per_eV_per_atom_of_its_element": {"Sb 5s": 0.024, "Sb 5p": 0.88, "As 4s": 0.13, "As 4p": 0.19, "Te 5s": 0.072, "Te 5p": 0.22}}, "structure": {"cell": {"a": 4.245, "c": 21.021}, "sites": [["Sb", "6c", 0, 0, 0.2587], ["As", "3a", 0, 0, 0], ["Te", "3b", 0, 0, 0.5]], "relaxed_in": "r²SCAN+rVV10", "starting_structure": "a calculated one from the Alexandria database"}, "ground_state": {"method": "r²SCAN+rVV10", "program": "our DFT code", "energy_above_hull_meV_per_atom": 106, "magnetic_order": "none"}, "notes_on_the_results": {"notes": ["Within 1.5 eV of the Fermi level the density of states, per eV and atom and averaged over about 0.1 eV, is highest (0.69) at −0.05 eV. Within 1.5 eV of the Fermi level it is lowest (0.100) at −0.65 eV."]}, "run_times": {"this_property": ["Our DFT code, r²SCAN+rVV10 single point with density of states (4 atoms, 10×10×10 k-mesh, 18×18×18 k-mesh for the density of states): 14 s on 16 vCPUs (AMD EPYC)."]}}